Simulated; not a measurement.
{"formula": "Ba3Ga2SnSi", "space_group": "Imm2", "property": "orbital make-up of the electronic states", "method": {"name": "r²SCAN, with Löwdin's projections of the states", "program": "our DFT code", "known_error": "In our tests on 61 crystals, our DFT code and VASP agreed within 0.05 eV on a centre and 1 point on a share nine times in ten, but another choice of orbitals often changes a share by 10 to 60% of itself, and typically moves a centre by 0.1 eV, or by 0.3 for an early metal's d and 0.7 for a metal's p."}, "notes": ["Our DFT code projects the states on free atoms' orbitals, made orthogonal by Löwdin's method, and our own script averages over energy, so counts and shares are approximate.", "A shell's centre is the mean energy of the middle 80% of its filled states, over all its element's atoms, and its marks are the means around their 10% and 90% points. Its count includes its share of the bonds, so a formally empty shell has one too.", "Energies are from the Fermi level, and states are counted down to −17 eV. A shell may have gaps between its marks, so its centre is a mean and needn't be a level. Weight in a distant band can pull a mark far out, and the centre too.", "Densities of states are of both spins, and are converged to about 5%, except beside narrow peaks and in dips. Those at the Fermi level are averaged over about 0.1 eV, so beside a steep edge they take in its tail.", "The rest of the states lies in shells that aren't named, such as most elements' outer s, or in no orbital, as between the atoms. Most metals' empty p shells aren't projected on, so their neighbours' counts and shares take in part of that weight.", "The empty d shell of Ba is projected on for the shares, and not for the counts.", "The d shell of Ba is wide enough to take in part of the neighbours' states, so its weight at the Fermi level can be too high.", "These states are calculated without spin–orbit coupling, which would split Ba 5p and Sn 5p."], "structure": {"cell": {"a": 4.429, "b": 5.159, "c": 20.131}, "sites": [["Ba", "2a", 0, 0, 0], ["Ba", "2a", 0, 0, 0.3642], ["Ba", "2b", 0, 0.5, 0.6756], ["Ga", "2b", 0, 0.5, 0.1134], ["Ga", "2b", 0, 0.5, 0.2354], ["Sn", "2a", 0, 0, 0.8126], ["Si", "2a", 0, 0, 0.5467]], "relaxed_in": "r²SCAN", "starting_structure": "a calculated one from the Open Quantum Materials Database"}, "values": {"filled_shells": {"Ba 5p": {"electrons_per_atom": 6.0, "centre_eV": -14.01, "lower_mark_eV": -14.3, "upper_mark_eV": -13.6}, "Ga 4s": {"electrons_per_atom": 1.2, "centre_eV": -6.54, "lower_mark_eV": -8.7, "upper_mark_eV": -3.3}, "Ga 4p": {"electrons_per_atom": 2.6, "centre_eV": -2.58, "lower_mark_eV": -8.2, "upper_mark_eV": -0.5}, "Sn 5s": {"electrons_per_atom": 1.5, "centre_eV": -7.08, "lower_mark_eV": -8.6, "upper_mark_eV": -4.0}, "Sn 5p": {"electrons_per_atom": 3.6, "centre_eV": -1.75, "lower_mark_eV": -5.4, "upper_mark_eV": -0.7}, "Si 3p": {"electrons_per_atom": 3.6, "centre_eV": -1.74, "lower_mark_eV": -4.9, "upper_mark_eV": -0.7}}, "states_at_the_fermi_level_per_eV_per_atom": 0.33, "mean_states_per_eV_per_atom_in_ranges_from_the_fermi_level": {"−1.5 to 0 eV": 0.64, "−0.3 to 0 eV": 0.31, "0 to 0.3 eV": 0.31, "0 to 1.5 eV": 0.56}, "shares_at_the_fermi_level_percent": {"Ba 5d": 60, "Ga 4p": 19, "Si 3p": 7, "Sn 5p": 6, "Ga 4s": 3, "the rest": 5}, "states_at_the_fermi_level_per_eV_per_atom_of_its_element": {"Ba 5d": 0.46, "Ga 4s": 0.034, "Ga 4p": 0.21, "Sn 5s": 0.005, "Sn 5p": 0.14, "Si 3p": 0.15}}, "ground_state": {"method": "r²SCAN", "program": "our DFT code", "energy_above_hull_meV_per_atom": 23, "magnetic_order": "none"}, "notes_on_the_results": {"notes": ["Within 1.5 eV of the Fermi level the density of states, per eV and atom and averaged over about 0.1 eV, is highest (0.99) at −1.15 eV. It stays above half of that from −2.18 to −0.43 eV, which reaches beyond those 1.5 eV. Within 1.5 eV of the Fermi level it is lowest (0.30) at −0.20 eV."]}, "run_times": {"this_property": ["Our DFT code, r²SCAN single point with density of states, 2 runs (7 atoms, 8×8×8 k-mesh, 15×15×15 k-mesh for the density of states): 74 to 76 s each on 16 vCPUs (AMD EPYC).", "Of these, the runs added for the analysis of the shells (methods run: r²SCAN) used 20 vCPU-minutes.", "Of these, the runs added for the analysis of the Fermi level (methods run: r²SCAN) used 20 vCPU-minutes.", "A calculation may also rest on runs that weren't added for it."]}}